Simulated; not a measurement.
{"formula": "Bi2Se2S", "space_group": "R3m", "property": "one free layer's structure and bands, and the energy to peel it off the crystal", "method": {"name": "r²SCAN+rVV10, with HSE06 for the gap that is marked so", "program": "dft", "known_error": "In our tests its exfoliation energies lay within the wide scatter of measurements for three crystals and 35% under the one measurement for a fourth, the gaps of 11 monolayers were on average a fifth narrower than tunnelling spectra give on a substrate (which itself narrows them), and the ionisation energies of three dichalcogenides were within 0.15 eV of the usual values on a substrate, so that with the narrow gaps their affinities came out 0.4 to 0.6 eV too large, while wide-gap BN's ionisation energy was 1.5 eV too small. Those tests were all without HSE06."}, "notes": ["A layer's two faces differ, and the crystal's layers all point one way, so the free layer's energy includes that of the field across it, which the crystal lacks.", "Here k is in the reciprocal vectors of the layer's cell.", "The layer is polar, so its ionisation energies and affinities are for its lower face and then its upper one, by the heights in its structure.", "The layer's other figures leave out spin–orbit coupling.", "The shortest contact between the crystal's layers is Se–S.", "The layer was relaxed with about 14 Å of vacuum between its images, keeping its symmetry, and wasn't tested for distortions or unstable vibrations. Its cell is converged to about 0.3% by its stress, with any steps made between relaxations in fixed cells.", "The space group and the ground state are the bulk crystal's, as are the sizes of the errors in the later notes, though their warnings about the method hold for the layer too.", "The remaining notes are on the crystal's structure and ground state.", "The ground state's two gaps alone don't show whether spin–orbit coupling has inverted the bands.", "Without spin–orbit coupling, the gap in r²SCAN+rVV10 of a compound of Pb, Bi or Po can be far wider than the real one, as it is in PbTe and Bi₂Te₃.", "With spin–orbit coupling a gap in r²SCAN+rVV10 is usually too narrow, unless the bands are inverted, so it needn't be nearer the real one than the gap without."], "caution": "Some of these results are doubtful; see the notes after them.", "values": {"exfoliation_energy_meV_per_Å2": 18.2, "exfoliation_energy_meV_per_atom": 53, "layer_band_gap_eV": 1.33, "layer_gap_is_direct": false, "layer_least_direct_gap_eV": 1.71, "layer_valence_top_at": "a point near k = (0.18, 0.09)", "layer_conduction_bottom_at": "Γ", "layer_band_gap_hse06_eV": 1.58, "layer_band_gap_with_spin_orbit_eV": 0.69, "layer_ionisation_energy_eV": [6.58, 6.24], "layer_electron_affinity_eV": [5.25, 4.9], "layer_step_in_vacuum_level_eV": 0.35, "layer_magnetic_order": "none", "layer_thickness_between_outermost_nuclei_Å": 6.89, "layer_strain_when_freed_percent": -0.3, "layer_spacing_in_the_crystal_Å": 9.63, "shortest_contact_between_layers_Å": 3.64}, "structure": {"free_layer": {"layer_group_in_its_standard_setting": "p3m1", "cell": {"a": 4.09, "b": 4.09, "gamma": 120.0}, "columns": ["element", "x", "y", "height_Å"], "atoms": [["Bi", 0.3333, 0.6667, -2.06], ["Bi", 0.0, 0.0, 1.864], ["Se", 0.6667, 0.3333, -0.095], ["Se", 0.3333, 0.6667, 3.444], ["S", 0.0, 0.0, -3.444]], "relaxed_in": "r²SCAN+rVV10"}, "bulk_crystal": {"cell": {"a": 4.104, "c": 28.899}, "sites": [["Bi", "3a", 0, 0, 0], ["Bi", "3a", 0, 0, 0.1981], ["Se", "3a", 0, 0, 0.3876], ["Se", "3a", 0, 0, 0.5985], ["S", "3a", 0, 0, 0.8168]], "relaxed_in": "r²SCAN+rVV10", "starting_structure": "a calculated one from the Open Quantum Materials Database"}}, "ground_state": {"method": "r²SCAN+rVV10", "program": "dft", "energy_above_hull_meV_per_atom": 23, "magnetic_order": "none"}, "notes_on_the_results": {"notes": ["Where the edges lie is less sure than the gap, since other valleys may come close.", "In HSE06, by the DFT code, at the same positions and without spin–orbit coupling or a dipole correction, the layer's gap is 1.58 eV, indirect by 0.35 eV. The crystal's gap in HSE06 is 1.11 eV.", "In the DFT code's r²SCAN+rVV10, with no dipole correction, the layer's gap is 0.69 eV with spin–orbit coupling and 1.33 eV without.", "The remaining notes are on the crystal's structure and ground state.", "The crystal lies 23 meV per atom above another structure of this formula, one built by analogy with a form of Bi₂Te₂S, in space group R-3m."]}, "run_times": {"this_property": ["r²SCAN+rVV10 single point, 8 runs (5 atoms): from 6 s (25 k-points, cell with vacuum) to 23 s (256 k-points) on 4 vCPUs (AMD EPYC), summing to 96 s.", "r²SCAN+rVV10 relaxation in a fixed cell, 3 runs (5 atoms, 64 k-points, cell with vacuum): from 11 s (5 steps) to 13 s (6 steps) on 4 vCPUs (AMD EPYC), summing to 35 s.", "r²SCAN+rVV10 single point with band energies, 10 runs (5 atoms, 36 k-points, cell with vacuum): from 9 s (bands at 26 k-points) to 13 s (bands at 42 k-points) on 4 vCPUs (AMD EPYC), summing to 1.9 min.", "HSE06 single point with band energies, 2 runs (5 atoms): 22 s (121 k-points, bands at 5 k-points) and 27 s (98 k-points, bands at 1 k-point, cell with vacuum) on 16 vCPUs.", "r²SCAN+rVV10+SOC single point with band energies (5 atoms, 25 k-points, bands at 11 k-points, cell with vacuum): 19 s on 4 vCPUs (AMD EPYC).", "r²SCAN+rVV10+SOC single point with band energies (5 atoms, 25 k-points, with a search for the band edges over many further k-points, cell with vacuum): 8 s on 16 vCPUs (AMD EPYC).", "Together these used 33 vCPU-minutes."]}}